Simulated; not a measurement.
{"formula": "OsC6N4H8Cl4", "space_group": "P-1", "property": "band gap", "method": {"name": "HSE06, without phonons or spin–orbit coupling", "program": "dft", "known_error": "In our one test on a magnet of a 4d or 5d metal HSE06's gap was about 2 eV wider than the measured one, and in 44 magnetic insulators of 3d metals it missed by 0.7 eV on average."}, "notes": ["Whether the gap is direct is judged in the zone of the magnetic cell, which is twice as large as the crystal's primitive cell and folds its bands.", "Spin–orbit coupling, which is left out, may change this gap.", "The remaining notes are on the crystal's structure and ground state.", "The magnetic orders were compared without spin–orbit coupling, which is strong on Os, and can change which is lowest.", "r²SCAN+rVV10 can choose the wrong magnetic order, or give one to a crystal that really has none."], "structure": {"cell": {"a": 6.47, "b": 7.015, "c": 7.412, "alpha": 114.78, "beta": 110.42, "gamma": 93.65}, "sites": [["Os", "1a", 0, 0, 0], ["C", "2i", 0.2844, 0.2962, 0.4914], ["C", "2i", 0.3707, 0.7518, 0.4605], ["C", "2i", 0.4957, 0.6421, 0.3501], ["N", "2i", 0.274, 0.1566, 0.2949], ["N", "2i", 0.4871, 0.1312, 0.3288], ["H", "2i", 0.1336, 0.3441, 0.5053], ["H", "2i", 0.194, 0.7563, 0.4028], ["H", "2i", 0.433, 0.5315, 0.1785], ["H", "2i", 0.4799, 0.9772, 0.7944], ["Cl", "2i", 0.1563, 0.7011, 0.9012], ["Cl", "2i", 0.1812, 0.1439, 0.8468]], "relaxed_in": "r²SCAN+rVV10", "starting_structure": "a measured one from the Crystallography Open Database"}, "values": {"band_gap_eV": 1.77, "gap_type": "indirect", "least_direct_gap_eV": 1.83, "band_gap_with_spin_orbit_eV": null}, "ground_state": {"method": "r²SCAN+rVV10", "program": "dft", "energy_above_hull_meV_per_atom": 229, "band_gap_eV": 0.69, "band_gap_with_spin_orbit_eV": 0.58, "magnetic_order": "antiferromagnetic"}, "notes_on_the_results": {"notes": ["HSE06 with spin–orbit coupling isn't set up here for magnets. The change that the coupling makes in r²SCAN+rVV10 would leave a gap of 1.66 eV, but what it does to this partly filled shell there needn't hold in HSE06."]}, "run_times": {"this_property": ["HSE06 single point with band energies (46 atoms, 18 k-points, bands at 7 k-points, spin-polarised): 76 s on 32 vCPUs (Intel Xeon)."]}}